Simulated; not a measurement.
{"formula": "Ti6RhPd", "space_group": "Cmmm", "property": "magnetic ground state among collinear orders", "method": {"name": "r²SCAN", "program": "dft", "known_error": "On metals with no moment on V to Ni or in an f shell in our tests, it told rightly whether a magnet has a net moment or is an antiferromagnet in 4 of 7, gave moments to 7 of 18 that have no magnetic order, and made weak magnets' moments several times too large. Its competing phases and elements may have used any of our builds. Put on one zero, their energies agreed within 0.13 meV per atom in nine of ten, but about one magnetic run in fifty ended in another state."}, "notes": ["The moments are spins alone, and a site's is that within a sphere whose radius is about 0.4 of its atom's shortest bond.", "A label such as Ti3 counts that element's sites, in the structure's order.", "r²SCAN can give a metal moments that are too large, or that the real one lacks, and can choose the wrong order."], "caution": "Some of these results are doubtful; see the notes after them.", "structure": {"cell": {"a": 6.437, "b": 9.025, "c": 4.408}, "sites": [["Ti", "4e", 0.25, 0.25, 0], ["Ti", "4h", 0.2373, 0, 0.5], ["Ti", "4j", 0, 0.2528, 0.5], ["Rh", "2a", 0, 0, 0], ["Pd", "2b", 0.5, 0, 0]], "relaxed_in": "r²SCAN", "starting_structure": "a calculated one from the Alexandria database"}, "values": {"magnetic_order": "antiferromagnetic", "kind_of_order_is_decided_in_this_method": true, "net_moment_μB_per_formula_unit": 0.0, "site_moments_μB": {"Ti3": [1.17, -1.17]}, "list_of_orders": [{"order": "spins opposed in none of the Ti3–Ti3 pairs at 3.28 Å, none at 4.37 Å, all of the Ti2–Ti2 pairs at 4.40 Å and all of the Ti3–Ti3 pairs at 4.40 Å (0.4 to 1.1 μB on only 2/3 of the Ti)", "energy_meV_per_magnetic_atom": -2.5}, {"order": "the ground state's order (spins opposed in all of the Ti3–Ti3 pairs at 3.28 Å, all at 4.37 Å and none at 4.40 Å)", "energy_meV_per_magnetic_atom": -2.0}, {"order": "parallel spins (0.4 to 1.0 μB on Ti)", "energy_meV_per_magnetic_atom": 0}]}, "ground_state": {"method": "r²SCAN", "program": "dft", "energy_above_hull_meV_per_atom": 75}, "notes_on_the_results": {"notes": ["By their coarse meshes of k-points, the list's energies can be several meV off.", "Spins are opposed in all of the Ti3–Ti3 pairs at 3.22 Å and in none at 4.41 Å. The spins form alternating (110) layers, 2.6 Å apart.", "This is the lowest state found from 27 collinear starts. The list's distances and energies, per magnetic atom, are from rougher runs with fewer k-points, on the structure relaxed from parallel spins. With the two compared states relaxed and with the full k-points, this state lies 12.8 meV per magnetic atom below parallel spins. The order that is lowest in the list has no final run to set against this one, so the pattern of the opposed spins is in doubt. The list leaves out further states, from +7.6 up. The atoms that count as magnetic here are 1/3 of the Ti.", "This order ends lower than in the list, after a relaxation that strains the crystal by up to 1.9%."]}}